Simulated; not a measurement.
{"formula": "Mo2P4O15", "space_group": "P2_1", "property": "band gap", "method": {"name": "HSE06, without phonons or spin–orbit coupling", "program": "dft", "known_error": "In our one test on a magnet of a 4d or 5d metal HSE06's gap was about 2 eV wider than the measured one, and in 44 magnetic insulators of 3d metals it missed by 0.7 eV on average."}, "notes": ["Those differ slightly, which adds to the error of any difference between the runs, and can by itself fail a check.", "Excitations within a partly filled d shell can absorb light far below this gap.", "An atomic sphere holds only a third to three quarters of a 4d or 5d ion's spin.", "Coordinates of k are in the reciprocal axes of the conventional cell.", "The remaining notes are on the crystal's structure and ground state.", "The gap in r²SCAN+U may be too narrow, but a U on Mo or W can also open a gap in a crystal that is really a metal.", "r²SCAN+U can choose the wrong magnetic order, or give one to a crystal that really has none.", "A U can give moments to a compound with one d electron that really has none, as it does the metal SrVO₃, and VO₂, whose ions really pair."], "caution": "Some of these results are doubtful; see the notes after them.", "structure": {"cell": {"a": 8.351, "b": 6.64, "c": 10.843, "beta": 105.84}, "sites": [["Mo", "2a", 0.1912, 0, 0.4075], ["Mo", "2a", 0.2109, 0.9945, 0.9042], ["P", "2a", 0.1742, 0.3087, 0.142], ["P", "2a", 0.1898, 0.6976, 0.6574], ["P", "2a", 0.4152, 0.3752, 0.6109], ["P", "2a", 0.4178, 0.6298, 0.1442], ["O", "2a", 0.016, 0.4222, 0.0753], ["O", "2a", 0.0371, 0.5816, 0.5834], ["O", "2a", 0.1541, 0.7851, 0.3274], ["O", "2a", 0.1608, 0.1625, 0.7872], ["O", "2a", 0.1612, 0.1867, 0.2555], ["O", "2a", 0.1897, 0.748, 0.793], ["O", "2a", 0.2272, 0.8785, 0.5854], ["O", "2a", 0.2445, 0.1915, 0.0496], ["O", "2a", 0.2801, 0.2749, 0.5118], ["O", "2a", 0.3085, 0.7811, 0.0612], ["O", "2a", 0.3125, 0.4746, 0.2003], ["O", "2a", 0.3446, 0.5486, 0.6797], ["O", "2a", 0.4454, 0.9632, 0.4337], ["O", "2a", 0.4632, 0.0181, 0.9126], ["O", "2a", 0.4805, 0.2234, 0.7242]], "relaxed_in": "r²SCAN+U (U = 2.7 eV on Mo)", "starting_structure": "a calculated one from the Materials Project"}, "values": {"band_gap_eV": 3.3, "gap_type": "direct", "valence_top_at": "zone-boundary point k = (0.5, 0, 0)", "conduction_bottom_at": "zone-boundary point k = (0.5, 0, 0)", "least_direct_gap_eV": 3.3, "sizes_of_the_largest_moments_within_atomic_spheres_μB": {"Mo": 0.41}}, "ground_state": {"method": "r²SCAN+U", "program": "dft", "energy_above_hull_meV_per_atom": 0, "band_gap_eV": 2.88, "magnetic_order": "antiferromagnetic"}, "notes_on_the_results": {"notes": ["The valence bands are as high at the zone-boundary point k = (0.5, 0.5, 0), to within 0.01 eV.", "HSE06 can hold up moments and open a false gap in a compound of a 4d or 5d metal that is really a metal, as many ruthenates and molybdates are.", "The remaining notes are on the crystal's structure and ground state.", "The crystal's relaxation began in space group Pc with 42 atoms in the primitive cell, and didn't keep that symmetry.", "The pattern of the opposed spins is in doubt, since the order that was lowest in rougher runs seems to lack a change of structure by which the ground state gained."]}, "run_times": {"this_property": ["HSE06 single point with band energies (42 atoms, 18 k-points, bands at 7 k-points, spin-polarised): 2.6 min on 32 vCPUs (AMD EPYC).", "PBEsol+U single point, 2 runs (42 atoms, 8 k-points, spin-polarised): 35 to 43 s each on 4 vCPUs (AMD EPYC).", "PBEsol+U search for the lowest filling of the orbitals (42 atoms, 8 k-points, spin-polarised, light settings): 89 s on 4 vCPUs (AMD EPYC).", "HSE06 single point with band energies (42 atoms, 18 k-points, bands at 7 k-points, spin-polarised): 15 min on 32 vCPUs (AMD EPYC).", "Together these used 9.8 vCPU-hours."]}}